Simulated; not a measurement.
{"formula": "Ca2NiMnO6", "space_group": "P312", "property": "magnetocrystalline anisotropy and orbital moments", "method": {"name": "r²SCAN with spin–orbit coupling, in the projected form, by second variation", "program": "dft", "known_error": "On insulators with first-row d³ or high-spin d⁵ ions in our tests, it missed the measured anisotropy by up to 0.35 meV per magnetic atom. On eight of those in the DFT code, second variation missed by up to 0.13 meV, which was half of that crystal's measured value, and gave the wrong sign for one with a tiny anisotropy. r²SCAN has no unique form for spins that can tilt. On 60 random magnets with small cells, in the DFT code but with older PAW data and coarser k-meshes, the spin–orbit part in its multicollinear form, which we trust less, differed from the projected form's by a median of 21%, and had the other sign for 6. In the projected form, second variation came within 10% of self-consistent runs for 56 of the 58 of those that had both."}, "notes": ["These values belong to the calculated collinear order, which may well not be the real one, and another order would have others.", "The anisotropy is for 0 K, and includes the dipolar energy. We haven't tested the orbital moments against measurements.", "The remaining notes are on the crystal's structure and ground state.", "In our tests on oxides, the gap in r²SCAN with a U missed measured ones by 0.5 eV on average, and was about as often too wide as too narrow.", "r²SCAN+U can choose the wrong magnetic order, or give one to a crystal that really has none."], "caution": "Some of these results are doubtful; see the notes after them.", "values": {"anisotropy_constant_MJ_per_m3": -0.35, "anisotropy_energy_meV_per_magnetic_atom": -0.27, "easy_plane_at_right_angles_to": "c", "direction_is_clear_of_the_known_error": false, "field_that_turns_it_out_of_the_plane_T": 3.1, "spin_magnetisation_T": 0.28, "orbital_moments_μB": {"spins along c": {"Ni": 0.006, "Mn": -0.009}, "spins along [1 −1 0]": {"Ni": -0.003, "Mn": -0.014}}}, "structure": {"cell": {"a": 5.423, "c": 4.88}, "sites": [["Ca", "1a", 0, 0, 0], ["Ca", "1d", "1/3", "2/3", 0.5], ["Ni", "1e", "2/3", "1/3", 0], ["Mn", "1f", "2/3", "1/3", 0.5], ["O", "6l", 0.4012, 0.0679, 0.2479]], "relaxed_in": "r²SCAN+U (U = 2.4 eV on Ni and 1.7 eV on Mn)", "starting_structure": "a calculated one from the Alexandria database"}, "ground_state": {"method": "r²SCAN+U", "program": "dft", "energy_above_hull_meV_per_atom": 23, "magnetic_order": "ferromagnetic", "kind_of_order_is_decided_in_this_method": false}, "notes_on_the_results": {"notes": ["Spin–orbit coupling is added to the collinear state by second variation. In r²SCAN the spin moments within atomic spheres are Ni 0.04, Mn 2.46 μB. This calculation leaves out the U, so its moments and gap differ from the ground state's. Without spin–orbit coupling, and on a rough k-mesh, the gap is about 1.6 eV.", "The spins come out lying in the plane at right angles to c. Along c they cost 0.273 meV per magnetic atom more, so K = −0.352 MJ/m³. In our tests on insulators semilocal functionals have missed by as much as this K, so which direction is easiest is in some doubt.", "In meV per magnetic atom, the energy along [1 −1 0] less that along c is made of −0.280 from spin–orbit coupling in second variation and +0.007 from the dipolar fields between the atoms (without a sample's shape). Half the change in each element's spin–orbit energy is Ca −0.001, Ni −0.105, Mn −0.189, O +0.017. That splits what two elements cause together equally between them, and would add up to the first part if second order were exact.", "Orbital moments are means over a site's atoms, projected on orthogonalised (Löwdin) atomic orbitals, in second variation, and positive where parallel to the atom's spin.", "As a magnet it has no easy axis, and so no magnetic hardness.", "The dipolar part is summed over the spin density of the run without spin–orbit coupling. It leaves out each atom's field on itself, taking an atom to be all the points that lie nearest to it. With touching spheres as the atoms, it would be −0.001 meV per magnetic atom, in place of +0.007.", "In its projected form, r²SCAN sees the spin density only along the direction that is being tested, so a tilt of the spins away from that direction has no exchange field.", "The finest k-mesh has 768 points, with a smearing of 0.05 eV. The directions are compared by their free energies at that smearing. The PAW data and the cutoff, of 594 eV, are the defaults of the DFT code.", "The remaining notes are on the crystal's structure and ground state.", "The magnetic order is undecided, since the lowest states are too close to rank with confidence.", "The gap depends on the order: in r²SCAN+U and on the same k-points, another state, with opposed spins and no net moment, has a gap that is 0.05 eV wider."]}, "run_times": {"this_property": ["r²SCAN single point (10 atoms, 96 k-points, spin-polarised): 10 s on 4 vCPUs (Intel Xeon).", "NumPy and SciPy, dipolar sum over the spin density: 4 s on 4 vCPUs (Intel Xeon).", "r²SCAN single point with force-theorem magnetic anisotropy, continued from the converged state (10 atoms, 96 k-points, 768-point k-mesh for the non-self-consistent bands, spin-polarised): 98 s on 4 vCPUs (Intel Xeon).", "Together these used 7.5 vCPU-minutes."]}}